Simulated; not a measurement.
{"formula": "KCoF3", "space_group": "Pm-3m", "property": "the elastic constants, and the bulk, shear and Young's moduli", "method": {"name": "small strains, starting from the crystal as relaxed in revPBE", "program": "our DFT code", "run_in": "revPBE", "as_run": ["Our DFT code strained the relaxed crystal, in revPBE."], "in_general": "The cell is strained slightly along each independent direction, its atoms are relaxed, and the elastic constants are read from the stresses, in the ground state's own method and magnetic order. The moduli are Hill's means for a dense polycrystal at 0 K. They say how a perfect crystal gives at first, and nothing of when it yields or breaks. Our DFT code, VASP or ABINIT gives the forces and stresses, and our own scripts fit the constants to them. Outside our DFT code they also relax the atoms, and they correct VASP's stress for its cutoff."}, "notes": ["Our DFT code strained the relaxed crystal, in revPBE."], "caution": "Some of these results are doubtful; see the notes after them.", "values": {"bulk_modulus_in_GPa": null, "shear_modulus_in_GPa": null, "Young's_modulus_in_GPa": null}, "structure": {"cell": {"a": 4.181}, "sites": [["K", "1a", 0, 0, 0], ["Co", "1b", 0.5, 0.5, 0.5], ["F", "3c", 0, 0.5, 0.5]], "relaxed_in": "revPBE", "starting_structure": "a measured one from the Crystallography Open Database"}, "notes_on_the_results": {"notes": ["Stiffness: no reliable result. The energy jumps in a strained cell, as it does where the electrons end in another state, so the stresses give no reliable elastic constants.", "A linear fit to the stresses all the same gives, in GPa, C₁₁ = 82.6, C₁₂ = 47.8, C₄₄ = 32.7 (atoms relaxed under strains of about 1%, averaged over magnetic domains). Hill's mean of those gives a bulk modulus of 59.4 GPa and a shear modulus of 25.4 GPa. These numbers may be far off, and don't count as results."]}, "run_times": {"this_calculation": ["Our DFT code, revPBE relaxation in a fixed cell for the elastic constants, 6 runs (10 atoms, 7×7×7 k-mesh, spin-polarised): from 13 s to 33 s (both of those: 1 step) on 16 vCPUs (AMD EPYC), summing to 2.0 min."]}}